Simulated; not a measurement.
{"formula": "CuAu5Zn4", "space_group": "P4/mmm", "property": "Mössbauer parameters", "of": {"nucleus": "197Au"}, "method": {"name": "r²SCAN", "program": "dft", "known_error": "Those of linear gold(I) were 11 to 38% too small, and those of square-planar gold(III) up to 1.9 mm/s off, most of all where the measured one is near zero."}, "notes": ["Spin–orbit coupling is left out, which can move the gradients at and beside Au. In our tests it moved some heavy elements' by next to nothing, and Bi's in Bi₂Se₃ by over half."], "caution": "Some of these results are doubtful; see the notes after them.", "values": {"sites": {"Au1": {"isomer_shift_mm_per_s": null, "quadrupole_splitting_mm_per_s": -0.12, "Vzz_1e21_V_per_m2": -1.17, "asymmetry": 0, "Vzz_axis": "along c"}, "Au2": {"isomer_shift_mm_per_s": null, "quadrupole_splitting_mm_per_s": -0.28, "Vzz_1e21_V_per_m2": -2.65, "asymmetry": 0, "Vzz_axis": "along c (towards a neighbouring Au)"}, "Au3": {"isomer_shift_mm_per_s": null, "quadrupole_splitting_mm_per_s": -0.24, "Vzz_1e21_V_per_m2": -2.28, "asymmetry": 0, "Vzz_axis": "along c"}}}, "structure": {"cell": {"a": 3.166, "c": 15.335}, "sites": [["Cu", "1a", 0, 0, 0], ["Au", "1d", 0.5, 0.5, 0.5], ["Au", "2h", 0.5, 0.5, 0.0967], ["Au", "2h", 0.5, 0.5, 0.2972], ["Zn", "2g", 0, 0, 0.1942], ["Zn", "2g", 0, 0, 0.3986]], "relaxed_in": "r²SCAN", "starting_structure": "a calculated one from the Alexandria database"}, "ground_state": {"method": "r²SCAN", "program": "dft", "energy_above_hull_meV_per_atom": 9, "magnetic_order": "none"}, "notes_on_the_results": {"notes": ["The parameters are for atoms at rest. Velocities are for the γ ray of 77.3 keV. The splitting has the sign of eQVzz, for the ground level's tabulated quadrupole moment Q of +547 mb (Stone, IAEA, INDC(NDS)-0833, 2021). A site's number counts its element's sites in the structure's order.", "At Au1 the isomer shift comes out as +1.99 mm/s.", "At Au1, a coarser mesh of k-points changes the quadrupole splitting by 0.01 mm/s.", "At Au2 the isomer shift comes out as +1.77 mm/s.", "At Au2, a coarser mesh of k-points changes the quadrupole splitting by 0.06 mm/s.", "At Au3 the isomer shift comes out as +1.96 mm/s.", "At Au3, a coarser mesh of k-points changes the quadrupole splitting by 0.04 mm/s.", "By Löwdin's projections in the DFT code, Au1's d orbitals hold 9.79 electrons, and dxy + dx²−y² − (dxz + dyz)/2 − dz² is 0.00, with z along the axis of Vzz; Au2's d orbitals hold 9.78 electrons, and dxy + dx²−y² − (dxz + dyz)/2 − dz² is 0.00, with z along the axis of Vzz; Au3's d orbitals hold 9.79 electrons, and dxy + dx²−y² − (dxz + dyz)/2 − dz² is 0.00, with z along the axis of Vzz. These counts move charge from anions to cations, so they compare only between sites with like neighbours, and to about 0.03 electron. A positive imbalance makes Vzz more positive, but uneven p orbitals, which aren't counted, often outweigh it.", "The isomer shift is against a source in Pt, from the density at the nucleus by a straight line that is fitted to the measured shifts of 12 sites. It misses those by nearly a fifth of their range, so the shift isn't given as a value."]}, "run_times": {"this_property": ["r²SCAN single point with electric field gradients (10 atoms, 2,592 k-points): 67 s on 4 vCPUs (Intel Xeon).", "r²SCAN single point with electric field gradients on a coarser k-mesh as a check (10 atoms, 1,176 k-points): 22 s on 4 vCPUs (Intel Xeon).", "r²SCAN single point (10 atoms, 576 k-points): 32 s on 4 vCPUs (AMD EPYC).", "Together these used 8.1 vCPU-minutes."]}}